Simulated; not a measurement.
{"property": "adsorption energy beyond DFT", "adsorbate": "H2O", "adsorbate_name": "water", "adsorbate_formula": "H2O", "surface": "bare β-Ga₂O₃(010)", "series": ["Adsorption of the hydrides of C, N, O and F on bare β-Ga₂O₃(010), changing the element", "Adsorption of water and the alcohols, ROH, on bare β-Ga₂O₃(010), changing the group R", "Adsorption of OHx on bare β-Ga₂O₃(010), changing the number of H", "Adsorption of oxidants on bare β-Ga₂O₃(010), changing the oxidant", "Adsorption of H2O on bare oxides, changing the oxide", "Adsorption of H2O on β-Ga₂O₃(010), changing how the surface is ended"], "definition": "The energy of the slab with one adsorbate, less those of the relaxed clean slab and the free adsorbate, so that a negative one means binding. It has no zero-point, thermal or spin–orbit term.", "slab": "The slab was cut from the bulk crystal, with 6 planes, of which the lowest 2 are held. Its back is bare and relaxed. Its cell has 48 Ga and 72 O, and one adsorbate on one side, which is 0.73 per nm².", "structures": "A value beyond DFT is from single points on r²SCAN+rVV10's lattice and structures, and not at its own minimum. The structure with the adsorbate is the lowest found in which it stays whole, from poses that learned potentials proposed. Its O is bonded to 1 Ga of the surface. It donates 1 hydrogen bond.", "methods": {"RPA": "Exact exchange and the RPA's correlation on PBEsol's orbitals, with PAW, cutoffs of 570 eV for the orbitals and 200 eV for the response, and the DFT code's own corrections for that cutoff and for the mesh. It takes the whole slab, without spin, in a cell 20 Å high, with the Γ point, and the free adsorbate in a box. rSE adds renormalised single excitations.", "the functionals": "Plane-wave PAW DFT, with a dipole correction and Gaussian smearing of 0.01 eV, extrapolated to none. r²SCAN+rVV10 relaxed the slabs at a cutoff of 570 eV with the Γ point. rev-vdW-DF2, RPBE-D3, HSE06-D3 and ωB97M-V are self-consistent single points on those structures, at 510 eV (570 for ωB97M-V). D3 is the dftd3 library's, with zero damping for RPBE and Becke–Johnson damping for HSE06. The free adsorbate is in a box, at Γ. The DFT code's cutoffs are the middle of a smooth edge, and its single points have its search for lower electronic states. The slab's runs have no spin, and that with the adsorbate was tested for a magnetic state."}, "known_errors": {"beyond DFT": "Against 25 measured energies of small molecules on bare MgO, TiO₂ and ZnO, RPA+rSE erred by 0.15 eV (24%) on average, nearly all by binding too strongly, which met our marks; RPA erred by 0.09 eV (15%) on average, which met our marks; r²SCAN+rVV10 erred by 0.12 eV (20%) in the same cases. In 76 adsorptions on covalent faces, mostly weak ones (with a median of 0.4 eV), correcting a cluster to CCSD(T) moved RPA+rSE by 0.03 eV (6%) on average, and the RPA alone lay 0.09 eV (17%) from the result. In tests of convergence alone, a finer mesh or a higher response cutoff moved the RPA by 0.01 eV (1%) on average.", "the functionals": "Against 25 measured energies of small molecules on bare MgO, TiO₂ and ZnO, r²SCAN+rVV10 passed our check. It missed them by 0.12 eV on average (20% of their mean), always binding too strongly, and changes between like cases by 0.08 eV (23%). The other methods' errors in the energies were 9% in rev-vdW-DF2, 17% in RPBE-D3, 24% in HSE06-D3 and 19% in ωB97M-V. In 76 adsorptions of molecules on silicon and, less often, its oxide and nitride, mostly weak ones, the mean differences from our values corrected to CCSD(T) were 8% (0.05 eV) for r²SCAN+rVV10, 10% for rev-vdW-DF2, 12% for ωB97M-V, 15% for RPBE-D3 and 17% for HSE06-D3. In 70 random cases, two searches that were at least as thorough as this one differed by over 0.05 eV in five (by up to 1.2 eV, or about 50%), and in a sixth only one of them found a minimum with the molecule whole. So a lower structure is missed in a few per cent or more. In 25 cases, 1.3 to 2 times the area moved the energy by 0.02 eV on average (1%), and 0.19 at most. In 27 cases on nine crystalline faces, a slab half as thick again moved it by 0.01 eV on average (1%) and 0.08 at most, but on rutile TiO₂(110) the thickness moved it by up to 0.3 eV (12%)."}, "notes": ["The energies here count from a higher, metastable form."], "adsorption_energy_eV": {"RPA+rSE": -1.58, "RPA": -1.51, "r²SCAN+rVV10": -1.75, "rev-vdW-DF2": -1.53, "RPBE-D3": -1.33, "HSE06-D3": -1.65, "ωB97M-V": -1.65}, "agreement": "All the methods agree on the sign.", "parts_of_RPA+rSE_eV": {"without_correlation": -1.14, "RPA_correlation": -0.37, "single_excitations": -0.07}, "structure": {"about": "In Å, from the slab's nearest atom, with z along the outward normal.", "cell_ang": [[11.595, 0.0, 0.0], [-2.913, 11.854, 0.0], [0.0, 0.0, 25.0]], "adsorbate": ["O -1.25 1.73 1.22", "H -0.82 2.02 2.03", "H -0.67 0.91 0.78"], "nearest_atoms_of_the_slab": ["O 0.00 0.00 0.00", "Ga -1.21 3.09 -0.17", "O -2.60 -0.44 -0.07", "Ga -1.13 -0.01 -1.57", "O -1.31 1.91 -1.62", "Ga 1.67 0.33 -0.47", "O 0.35 3.91 -0.08", "O -2.71 4.13 -0.12", "O 1.77 1.77 -1.60", "Ga -4.13 0.43 -0.38", "O -1.25 -1.99 -1.70"]}, "run_times": ["the RPA on PBEsol's orbitals, in the DFT code, 2 runs (120 to 123 atoms): 60 to 64 s each on one H200.", "the RPA on PBEsol's orbitals, for the free adsorbate, in the DFT code (3 atoms): 14 s on one H200."]}